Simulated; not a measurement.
{"formula": "PON", "space_group": "P3_2", "property": "relaxed structure and formation energy", "method": {"name": "r²SCAN", "program": "dft", "known_error": "On oxides and halides in our tests, it missed measured formation enthalpies by 0.07 eV per atom and volumes by 1% on average. Its competing phases and elements may have used any of our builds. Put on one zero, their energies agreed within 0.13 meV per atom in nine of ten, but about one magnetic run in fifty ended in another state."}, "notes": ["A learned potential took the relaxation's first steps, and DFT finished it. No distortion of lower symmetry was looked for, except any that an order of spins or orbitals brings, so the crystal may be unstable against one.", "The hull is built from a list of measured and predicted phases of these elements, in the same method. Most of those were relaxed by a learned potential and then loosely by DFT, which in a few left the potential's cell as it was.", "The formation energy is relative to black P (measured enthalpies usually start from red P or else from white P, which lies higher), O₂ molecules and N₂ molecules.", "The relaxed crystal is itself among the listed phases, one from the Materials Project.", "The gap in r²SCAN is typically 20 to 30% too narrow, by our tests."], "values": {"formation_energy_eV_per_atom": -1.257, "energy_above_hull_meV_per_atom": 27, "cohesive_energy_eV_per_atom": 4.93, "band_gap_eV": 6.19, "gap_is_direct": false, "least_direct_gap_eV": 6.42, "density_g_per_cm3": 3.02, "volume_Å3_per_atom": 11.17, "magnetic_order": "none", "dimensions_of_bonding": 3, "is_polar": true, "nearest_neighbours_Å": {"P–N": 1.56, "P–O": 1.58}, "neighbours": {"P": "2 N at 1.56 Å and 2 O at 1.58 and 1.60 Å", "O": "2 P at 1.58 and 1.60 Å (142° apart)", "N": "2 P at 1.56 Å (134° apart)"}, "lowest_mixture_of_other_formulas": [{"formula": "P4ON6", "space_group": "Pnnm", "share_of_atoms": 0.611, "formation_energy_eV_per_atom": -0.661, "structure_is_from": "the Materials Project"}, {"formula": "P2O5", "space_group": "Pnma", "share_of_atoms": 0.389, "formation_energy_eV_per_atom": -2.118, "structure_is_from": "the Materials Project"}], "energy_above_that_mixture_meV_per_atom": -30}, "measured": ["Measured on PNO (alloy, I-42d): formation enthalpy -371.7 kJ/mol (298 K, high-temperature solution calorimetry in sodium molybdate melt)."], "structure": {"cell": {"a": 4.713, "c": 5.229}, "sites": [["P", "3a", 0.0132, 0.4722, 0], ["O", "3a", 0.4255, 0.2856, 0.4344], ["N", "3a", 0.12, 0.7333, 0.2167]], "relaxed_in": "r²SCAN", "before_relaxation": {"source": "a calculated one from the Alexandria database", "space_group": "P3_2", "cell": {"a": 4.781, "c": 5.285}, "sites": [["P", "3a", 0.0141, 0.4761, 0], ["O", "3a", 0.4258, 0.2793, 0.4388], ["N", "3a", 0.1278, 0.7397, 0.2122]]}}, "notes_on_the_results": {"notes": ["Through its 2 O and 2 N, P shares corners with 4 P (P–N/O–P 134 to 142°).", "The crystal lies 27 meV per atom above another structure of this formula, one from the Materials Project in space group I2_12_12_1. That structure has a formation energy of −1.284 eV per atom and 12.4 Å³ per atom, and is listed with 6 atoms in its primitive cell. On its own mesh of k-points, that structure's gap is 5.8 eV in r²SCAN.", "No moments survive from a start with parallel spins.", "The band gap is indirect, from M to a point near k = (0.22, −0.04, 0.17). The least direct gap lies at a point near k = (0.28, −0.11, 0.18). Here k is in the reciprocal axes of the conventional cell."]}, "run_times": {"relaxation_and_ground_state": ["The learned potential PET-MAD, first guess at the structure, which DFT may not use (9 atoms): 16 s on 4 vCPUs (AMD EPYC).", "r²SCAN single point, 2 runs (9 atoms): 9 s (5×5×5 k-mesh, spin-polarised) and 10 s (448 k-points) on 4 vCPUs (AMD EPYC).", "r²SCAN relaxation (9 atoms, 5×5×5 k-mesh, 5 steps): 9 s on 4 vCPUs (AMD EPYC).", "r²SCAN single point with band energies, 4 runs (9 atoms, 5×5×5 k-mesh): from 6 s (bands at 21 k-points) to 13 s (bands at 132 k-points) on 4 vCPUs (AMD EPYC), summing to 37 s.", "Together these used 5.4 vCPU-minutes."]}}